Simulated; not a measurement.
{"formula": "K2C3O3N3H", "space_group": "Cmcm", "property": "phonon spectrum", "method": {"name": "harmonic phonons by finite displacements in r²SCAN", "program": "The DFT code for the forces and phonopy 4.13 for the interpolation, with our own scripts for the force constants and sums", "known_error": "In our tests of r²SCAN on insulators without moments, the highest optical frequency at Γ, without any longitudinal shift, was typically 1.3% from the measured one (91 crystals) and the entropy at 298 K 1.2% (62), with nine in ten within about 6 and 4%, but one soft polar mode was 30% too low."}, "notes": ["The force constants are from frozen waves at 6 distinct wavevectors, on a superlattice that is at least 13 Å across.", "The LO–TO splitting is from Born charges and ε∞ found by perturbation theory with r²SCAN.", "The optical frequencies at Γ are without the shift of the longitudinal modes.", "The sums over the modes are given whether or not the crystal survives to each temperature, and leave out anharmonicity and thermal expansion.", "An instability between the calculated wavevectors could be missed, as could a weak one to a uniform strain.", "The Debye temperature is that of a Debye spectrum with the same mean frequency, and can lie far from the usual one, which rests on the sound waves.", "The dispersion's lines are in the reciprocal axes of the conventional cell, and run from Γ up to the wave that doubles the primitive cell. A point with * is interpolated, which is least sure for the lowest branches, and can make a real mode imaginary. At ζ = 0 the longitudinal modes have their shift for that direction.", "Wavevectors q are in the reciprocal axes of the conventional cell.", "The remaining notes are on the crystal's structure and ground state.", "The gap in r²SCAN is typically 20 to 30% too narrow, by our tests."], "caution": "Some of these results are doubtful; see the notes after them.", "values": {"has_imaginary_modes": null, "highest_frequency_cm-1": 3387, "optical_frequencies_at_gamma_cm-1": [67, 72, 83, 87, 87, 88, 90, 94, 116, 116, 116, 120, 122, 126, 129, 129, 139, 148, 164, 165, 176, 180, 183, 221, 231, 242, 253, 429, 429, 442, 442, 568, 569, 595, 596, 720, 722, 722, 723, 776, 779, 794, 794, 795, 822, 838, 857, 974, 975, 1082, 1084, 1137, 1138, 1261, 1262, 1358, 1374, 1431, 1436, 1455, 1479, 1492, 1496, 1620, 1629, 1640, 1641, 3354, 3356], "highest_longitudinal_frequency_at_gamma_cm-1": 3387, "frequencies_at_zone_boundary_cm-1": {"q = (1/2, 1/2, 0)": [23, 62, 65, 71, 82, 85, 86, 92, 94, 94, 109, 113, 116, 127, 129, 130, 140, 147, 155, 155, 161, 163, 164, 177, 180, 186, 219, 225, 240, 259, 441, 441, 450, 454, 566, 568, 579, 579, 709, 710, 711, 713, 779, 791, 794, 794, 807, 821, 833, 841, 972, 976, 1093, 1094, 1150, 1151, 1260, 1261, 1349, 1371, 1442, 1444, 1456, 1457, 1522, 1564, 1625, 1640, 1649, 1672, 3370, 3379], "q = (0, 0, 1/2)": [32, 32, 51, 51, 90, 90, 100, 100, 100, 100, 106, 106, 115, 115, 125, 125, 126, 126, 141, 141, 151, 151, 161, 161, 188, 188, 238, 238, 247, 247, 429, 429, 442, 442, 569, 569, 596, 596, 721, 721, 722, 722, 786, 786, 787, 787, 819, 819, 848, 848, 974, 974, 1083, 1083, 1138, 1138, 1261, 1261, 1366, 1366, 1433, 1433, 1469, 1469, 1492, 1492, 1623, 1623, 1639, 1639, 3355, 3355], "q = (1, 0, 0)": [50, 56, 64, 71, 71, 73, 74, 77, 80, 104, 106, 109, 119, 119, 124, 134, 135, 135, 136, 156, 160, 161, 174, 175, 178, 180, 218, 228, 234, 249, 430, 437, 442, 447, 565, 565, 594, 595, 720, 721, 721, 722, 776, 778, 794, 795, 795, 821, 838, 857, 975, 976, 1082, 1084, 1137, 1139, 1261, 1261, 1367, 1400, 1430, 1447, 1451, 1480, 1493, 1505, 1623, 1654, 1656, 1668, 3354, 3356], "q = (1/2, 1/2, 1/2)": [59, 59, 85, 85, 93, 93, 96, 96, 102, 102, 108, 108, 123, 123, 130, 130, 137, 137, 149, 149, 160, 160, 170, 170, 180, 180, 230, 230, 242, 242, 441, 441, 451, 451, 567, 567, 579, 579, 710, 710, 712, 712, 786, 786, 797, 797, 821, 821, 832, 832, 974, 974, 1094, 1094, 1150, 1150, 1261, 1261, 1360, 1360, 1443, 1443, 1456, 1456, 1539, 1539, 1630, 1630, 1651, 1651, 3372, 3372], "q = (1, 0, 1/2)": [60, 60, 72, 72, 83, 83, 90, 90, 102, 102, 104, 104, 123, 123, 131, 131, 136, 136, 144, 144, 147, 147, 174, 174, 176, 176, 229, 229, 234, 234, 433, 433, 444, 444, 565, 565, 594, 594, 720, 720, 721, 721, 787, 787, 788, 788, 813, 813, 848, 848, 975, 975, 1083, 1083, 1138, 1138, 1261, 1261, 1386, 1386, 1435, 1435, 1468, 1468, 1494, 1494, 1637, 1637, 1650, 1650, 3355, 3355]}, "dispersion_cm-1": {"(ζ, 0, 0)": {"ζ = 0": [0, 0, 0, 67, 72, 83, 87, 87, 88, 90, 94, 116, 116, 116, 120, 126, 129, 129, 136, 139, 148, 164, 176, 180, 183, 204, 221, 231, 242, 253, 429, 429, 442, 444, 569, 570, 595, 596, 720, 722, 723, 723, 776, 779, 794, 794, 795, 822, 838, 857, 974, 975, 1082, 1085, 1137, 1138, 1261, 1262, 1358, 1404, 1431, 1449, 1455, 1479, 1492, 1496, 1629, 1640, 1641, 1682, 3354, 3356], "ζ = 1/2*": [27, 38, 62, 69, 76, 82, 82, 84, 95, 95, 97, 100, 103, 115, 121, 123, 133, 135, 138, 152, 160, 160, 175, 180, 183, 189, 219, 232, 235, 251, 429, 433, 442, 446, 567, 567, 594, 595, 720, 721, 722, 723, 776, 779, 794, 795, 795, 821, 838, 857, 974, 976, 1082, 1084, 1137, 1139, 1261, 1261, 1362, 1402, 1430, 1448, 1453, 1479, 1492, 1501, 1625, 1645, 1650, 1676, 3354, 3356], "ζ = 1": [50, 56, 64, 71, 71, 73, 74, 77, 80, 104, 106, 109, 119, 119, 124, 134, 135, 135, 136, 156, 160, 161, 174, 175, 178, 180, 218, 228, 234, 249, 430, 437, 442, 447, 565, 565, 594, 595, 720, 721, 721, 722, 776, 778, 794, 795, 795, 821, 838, 857, 975, 976, 1082, 1084, 1137, 1139, 1261, 1261, 1367, 1400, 1430, 1447, 1451, 1480, 1493, 1505, 1623, 1654, 1656, 1668, 3354, 3356]}, "(0, ζ, 0)": {"ζ = 0": [0, 0, 0, 67, 72, 83, 87, 87, 88, 90, 94, 116, 116, 120, 122, 126, 129, 129, 139, 148, 157, 164, 165, 176, 181, 183, 221, 231, 242, 253, 429, 433, 442, 442, 568, 569, 596, 606, 720, 723, 723, 723, 776, 779, 794, 794, 795, 822, 838, 857, 975, 976, 1082, 1084, 1137, 1139, 1261, 1262, 1358, 1374, 1431, 1436, 1477, 1479, 1496, 1570, 1620, 1629, 1640, 1674, 3356, 3387], "ζ = 1/2*": [23, 50, 68, 72, 80, 84, 84, 89, 103, 104, 110, 112, 117, 126, 126, 128, 131, 148, 154, 156, 162, 163, 170, 171, 180, 187, 219, 226, 241, 258, 439, 445, 449, 453, 566, 568, 578, 580, 708, 710, 712, 714, 779, 791, 794, 794, 807, 821, 833, 841, 972, 976, 1093, 1094, 1150, 1151, 1260, 1262, 1349, 1371, 1442, 1445, 1451, 1460, 1520, 1569, 1620, 1648, 1648, 1666, 3369, 3381], "ζ = 1": [50, 56, 64, 71, 71, 73, 74, 77, 80, 104, 106, 109, 119, 119, 124, 134, 135, 135, 136, 156, 160, 161, 174, 175, 178, 180, 218, 228, 234, 249, 430, 437, 442, 447, 565, 565, 594, 595, 720, 721, 721, 722, 776, 778, 794, 795, 795, 821, 838, 857, 975, 976, 1082, 1084, 1137, 1139, 1261, 1261, 1367, 1400, 1430, 1447, 1451, 1480, 1493, 1505, 1623, 1654, 1656, 1668, 3354, 3356]}, "(0, 0, ζ)": {"ζ = 0": [0, 0, 0, 67, 75, 83, 87, 87, 89, 90, 94, 116, 116, 116, 122, 126, 129, 129, 139, 148, 148, 164, 165, 180, 183, 194, 221, 242, 248, 253, 429, 429, 442, 442, 568, 569, 595, 596, 720, 722, 723, 723, 779, 780, 794, 794, 816, 822, 838, 859, 974, 975, 1082, 1084, 1137, 1138, 1261, 1262, 1358, 1374, 1431, 1436, 1455, 1479, 1492, 1496, 1620, 1629, 1640, 1641, 3354, 3356], "ζ = 1/4*": [15, 26, 48, 53, 73, 89, 93, 93, 96, 97, 102, 111, 115, 119, 120, 126, 129, 131, 134, 145, 152, 158, 160, 172, 185, 192, 226, 244, 248, 249, 429, 429, 442, 442, 568, 569, 595, 596, 720, 722, 722, 722, 781, 782, 792, 792, 817, 821, 841, 856, 974, 975, 1082, 1084, 1137, 1138, 1261, 1261, 1360, 1371, 1431, 1435, 1459, 1477, 1492, 1494, 1621, 1627, 1640, 1640, 3354, 3355], "ζ = 1/2": [32, 32, 51, 51, 90, 90, 100, 100, 100, 100, 106, 106, 115, 115, 125, 125, 126, 126, 141, 141, 151, 151, 161, 161, 188, 188, 238, 238, 247, 247, 429, 429, 442, 442, 569, 569, 596, 596, 721, 721, 722, 722, 786, 786, 787, 787, 819, 819, 848, 848, 974, 974, 1083, 1083, 1138, 1138, 1261, 1261, 1366, 1366, 1433, 1433, 1469, 1469, 1492, 1492, 1623, 1623, 1639, 1639, 3355, 3355]}}, "density_of_states": {"bin_width_cm-1": 200, "percent_of_modes": [36, 6, 11, 11, 8, 6, 6, 8, 6, 0, 0, 0, 0, 0, 0, 0, 3]}, "mean_frequency_cm-1": 712, "mean_frequency_by_element_cm-1": {"K": 117, "C": 982, "O": 489, "N": 710, "H": 1764}, "debye_temperature_of_the_mean_frequency_K": 1366, "widest_gap_cm-1": 1672, "branch_groups": [{"branches": 26, "range_cm-1": [0, 204], "kinetic_energy_percent": {"K": 46, "O": 25, "N": 19, "C": 10}}, {"branches": 4, "range_cm-1": [218, 259], "kinetic_energy_percent": {"O": 50, "N": 46}}, {"branches": 4, "range_cm-1": [429, 454], "kinetic_energy_percent": {"O": 82, "N": 14}}, {"branches": 2, "range_cm-1": [565, 570], "kinetic_energy_percent": {"N": 40, "O": 33, "C": 26}}, {"branches": 2, "range_cm-1": [578, 606], "kinetic_energy_percent": {"N": 43, "O": 29, "C": 26}}, {"branches": 4, "range_cm-1": [708, 723], "kinetic_energy_percent": {"O": 51, "C": 31, "N": 16}}, {"branches": 8, "range_cm-1": [776, 859], "kinetic_energy_percent": {"C": 59, "H": 24, "N": 12}}, {"branches": 2, "range_cm-1": [972, 977], "kinetic_energy_percent": {"N": 94}}, {"branches": 2, "range_cm-1": [1082, 1094], "kinetic_energy_percent": {"N": 56, "H": 19, "C": 14, "O": 11}}, {"branches": 2, "range_cm-1": [1137, 1151], "kinetic_energy_percent": {"N": 68, "O": 20, "C": 10}}, {"branches": 2, "range_cm-1": [1260, 1262], "kinetic_energy_percent": {"N": 54, "C": 41}}, {"branches": 2, "range_cm-1": [1349, 1404], "kinetic_energy_percent": {"C": 39, "H": 38, "N": 13, "O": 10}}, {"branches": 4, "range_cm-1": [1430, 1480], "kinetic_energy_percent": {"C": 57, "N": 19, "O": 18}}, {"branches": 2, "range_cm-1": [1492, 1574], "kinetic_energy_percent": {"C": 64, "N": 27}}, {"branches": 4, "range_cm-1": [1620, 1682], "kinetic_energy_percent": {"C": 63, "O": 17, "H": 11}}, {"branches": 2, "range_cm-1": [3354, 3387], "kinetic_energy_percent": {"H": 92}}], "zero_point_energy_meV_per_atom": 132.4, "vibrational_free_energy_meV_per_atom": {"50 K": 132, "100 K": 130, "200 K": 120, "298 K": 105, "600 K": 31, "1000 K": -112}, "vibrational_entropy_J_per_K_mol_atoms": {"50 K": 2.0, "100 K": 6.1, "200 K": 12.6, "298 K": 17.5, "600 K": 29.0, "1000 K": 39.5}, "isochoric_heat_capacity_J_per_K_mol_atoms": {"50 K": 4.0, "100 K": 7.7, "200 K": 11.1, "298 K": 13.7, "600 K": 19.0, "1000 K": 22.0}, "isochoric_specific_heat_at_298_K_J_per_g_K": 0.801, "mean_on_site_force_constant_N_per_m": {"K": 35, "C": 866, "O": 404, "N": 658, "H": 258}, "rms_displacement_along_one_axis_at_298_K_Å": null, "rms_displacement_along_one_axis_at_0_K_Å": null, "rms_displacement_by_axis_at_298_K_Å": null}, "structure": {"cell": {"a": 13.087, "b": 6.631, "c": 6.84}, "sites": [["K", "8e", 0.177, 0, 0], ["C", "4c", 0, 0.2455, 0.25], ["C", "8g", 0.0926, 0.5415, 0.25], ["O", "4c", 0, 0.0535, 0.25], ["O", "8g", 0.1726, 0.6467, 0.25], ["N", "4c", 0, 0.6402, 0.25], ["N", "8g", 0.0926, 0.3396, 0.25], ["H", "4c", 0, 0.794, 0.25]], "relaxed_in": "r²SCAN", "starting_structure": "a measured one from the Crystallography Open Database"}, "ground_state": {"method": "r²SCAN", "program": "dft", "energy_above_hull_meV_per_atom": 0, "magnetic_order": "none"}, "notes_on_the_results": {"notes": ["The zone's boundary is listed only where a wave doubles the cell. The softest mode there has 40% of its kinetic energy on O, 39% on K and 11% on N, and moves the atoms mostly along c. O moves furthest.", "A mode at Γ or on the zone's boundary is too soft, beside the calculation's noise, to be sure of its frequency or that it's real, so the displacements are unsettled and may be far off, and the sums at 50 to 200 K are less sure than the rest."]}, "run_times": {"this_property": ["r²SCAN single point (24 atoms, 48 k-points): 20 s on 4 vCPUs (AMD EPYC).", "r²SCAN single point, 97 runs: from 7 s (24 atoms, 48 k-points) to 19 s (48 atoms, 24 k-points) on 16 vCPUs, summing to 21 min.", "r²SCAN DFPT permittivity and Born charges with their ground state (24 atoms, 36 k-points, further k-points of its own for the field's response): 11 s on 16 vCPUs (AMD EPYC).", "phonopy, phonon spectrum and thermal properties from given force constants (24 atoms): 6 s on 4 vCPUs (AMD EPYC).", "phonopy, phonon density of states from given force constants (24 atoms): 3 s on 4 vCPUs (AMD EPYC).", "phonopy, phonon dispersion from given force constants (24 atoms): 2 s on 4 vCPUs (AMD EPYC).", "Together these used 5.7 vCPU-hours."]}}